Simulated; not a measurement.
{"formula": "Cs2KAsO4", "space_group": "P2_1/m", "property": "band gap under pressure", "method": {"name": "r²SCAN, from cells of slightly less and more volume with the shape and atoms relaxed, at 0 K", "program": "dft", "known_error": "In our tests of r²SCAN on nine mostly stiff crystals without moments, the gap's dE/d ln V was on average 1.0 eV from the measured one and its dE/dP 7 meV per GPa, though a soft crystal's error per GPa can be many times that."}, "notes": ["The remaining notes are on the crystal's structure and ground state.", "The gap in r²SCAN is typically 20 to 30% too narrow, by our tests."], "structure": {"cell": {"a": 6.567, "b": 6.413, "c": 8.231, "beta": 91.57}, "sites": [["Cs", "2e", 0.1079, 0.25, 0.1794], ["Cs", "2e", 0.6857, 0.25, 0.494], ["K", "2e", 0.6212, 0.25, 0.9673], ["As", "2e", 0.1909, 0.25, 0.737], ["O", "2e", 0.1971, 0.25, 0.5315], ["O", "2e", 0.9474, 0.25, 0.802], ["O", "4f", 0.3127, 0.0351, 0.8137]], "relaxed_in": "r²SCAN", "starting_structure": "a guess, made by putting other elements into another crystal's structure, and relaxing or resizing it with learned potentials"}, "values": {"gap_slope_with_pressure_meV_per_GPa": 188, "gap_slope_with_log_volume_eV": -5.33, "least_direct_gap_slope_with_log_volume_eV": -5.55, "hydrostatic_bulk_modulus_GPa": 28.4}, "ground_state": {"method": "r²SCAN", "program": "dft", "energy_above_hull_meV_per_atom": 0, "band_gap_eV": 4.44, "magnetic_order": "none"}, "notes_on_the_results": {"notes": ["With 2% less and more volume (steps of 0.02 in ln V), and the shape and atoms relaxed, the pressure changes by +0.60 and −0.54 GPa, which is a bulk modulus of 28.4 GPa. Each 1% of volume changes a by 0.50%, b by 0.34% and c by 0.17%, and the angles too.", "The r²SCAN gap changes by +106 meV when squeezed and by −107 meV when stretched, so dE/d ln V is −5.33 eV and dE/dP is 187.7 meV per GPa.", "The least direct gap changes by +112 meV when squeezed and by −110 meV when stretched, so its dE/d ln V is −5.55 eV and its dE/dP is 195.4 meV per GPa."]}, "run_times": {"this_property": ["r²SCAN relaxation in a fixed cell, 9 runs (16 atoms, 120 k-points): from 7 s (2 steps) to 13 s (5 steps) on 16 vCPUs (AMD EPYC), summing to 89 s.", "r²SCAN single point with band energies, 3 runs (16 atoms, 36 k-points, bands at 51 k-points): 6 to 31 s each on 16 vCPUs, summing to 49 s.", "Together these used 37 vCPU-minutes."]}}